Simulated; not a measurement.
{"formula": "La3SbO4Cl4", "space_group": "Pmm2", "property": "lattice thermal conductivity", "of": {"temperature_K": 300}, "method": {"name": "the phonons' Boltzmann equation with three-phonon, four-phonon and isotope scattering, and wave-like tunnelling between branches, on forces from r²SCAN", "program": "The DFT code, phono3py 4.13 and FourPhonon 1.3, with our own scripts for the force constants", "known_error": "In our test of r²SCAN near 300 K on 44 crystals that are bonded in three dimensions, it lay typically 13% above single crystals' measured values and 50% above polycrystals', and one in ten was off by a factor of 2."}, "notes": ["The crystal is taken as perfectly ordered, and any mixing of its elements on one kind of site, as in a solid solution, would usually lower the conductivity, and greatly if their masses differ widely.", "The conductivity is a mean over directions, for the perfect lattice as it is at 0 K, whether or not that survives to this temperature.", "The force constants were fitted to the forces in 118 randomly displaced supercells, with Born charges found by perturbation theory with r²SCAN.", "The strongest bonds set the cubic forces' share, which says little of a loosely held atom.", "The carriers' medians are weighted by the heat that each mode carries, and that of the free path needn't be the product of the other two. These medians follow whichever modes still carry the heat, so more scattering can raise them.", "The carriers' speed along a direction is only its part that way, and the figures that name no direction are of the mean.", "Branches are counted from the lowest at each wavevector.", "The phonons' mesh has 735 wavevectors, and a listed mode's share of the heat is that of all its equivalent wavevectors together. The modes nearest Γ also stand for the longer waves that the mesh misses, so their shares, and those of the lowest frequencies, depend on the mesh.", "Tunnelling between branches is in the conductivity, and is left out of the shares of the heat and of the medians.", "An element's sites are numbered in the order in which the structure lists them.", "Wavevectors q are in the reciprocal axes of the conventional cell.", "The values leave out spin–orbit coupling.", "The remaining notes are on the crystal's structure and ground state.", "The gap in r²SCAN is typically 20 to 30% too narrow, by our tests."], "values": {"conductivity_W_per_m_K": 2.1, "conductivity_by_axis_W_per_m_K": {"a": 3.2, "b": 2.2, "c": 0.85}, "isotopically_pure_conductivity_W_per_m_K": 2.1, "conductivity_in_100_nm_grains_W_per_m_K": 1.8, "conductivity_by_axis_within_one_100_nm_grain_W_per_m_K": {"a": 2.9, "b": 1.8, "c": 0.65}, "frequency_below_which_heat_is_carried_in_100_nm_grains_cm-1": {"50%": 73, "90%": 359}, "percent_of_heat_by_the_lowest_three_branches_in_100_nm_grains": 55, "lattice_thermal_diffusivity_mm2_per_s": 1.1, "isochoric_heat_capacity_MJ_per_m3_K": 1.9, "heat_carriers": {"median_free_path_nm": 8.7, "median_speed_km_per_s": 2.3, "median_lifetime_ps": 3.9, "percent_of_heat_capacity_that_carries_half_the_heat": 1.9}, "heat_carriers_along_the_best_direction": {"median_speed_km_per_s": 2.0, "median_lifetime_ps": 3.4, "percent_of_heat_capacity_that_carries_half_the_heat": 2.3}, "heat_carriers_along_the_worst_direction": {"median_speed_km_per_s": 1.6, "median_lifetime_ps": 11, "percent_of_heat_capacity_that_carries_half_the_heat": 0.14}, "frequency_below_which_heat_is_carried_cm-1": {"50%": 59, "90%": 339}, "percent_of_heat_by_frequency_cm-1": {"0 to 50": 43, "50 to 100": 30, "100 to 150": 10, "150 to 200": 3, "200 to 250": 0, "250 to 300": 1, "300 to 350": 3, "350 to 400": 6, "over 400": 3}, "percent_of_heat_by_branch": {"1": 21, "2": 20, "3": 22, "4": 6, "5": 5, "6": 2, "7 to 36": 24}, "modes_that_carry_the_most_heat": [{"branch": 3, "at": "q = (0, 1/7, 0)", "equivalent_wavevectors": 2, "frequency_cm-1": 29, "speed_km_per_s": 4.8, "lifetime_ps": 46, "percent_of_heat": 5.5}, {"branch": 3, "at": "q = (0, 1/7, 1/7)", "equivalent_wavevectors": 4, "frequency_cm-1": 38, "speed_km_per_s": 4.2, "lifetime_ps": 16, "percent_of_heat": 2.6}, {"branch": 3, "at": "q = (0, 0, 1/7)", "equivalent_wavevectors": 2, "frequency_cm-1": 24, "speed_km_per_s": 3.4, "lifetime_ps": 32, "percent_of_heat": 2.2}, {"branch": 3, "at": "q = (1/15, 1/7, 0)", "equivalent_wavevectors": 4, "frequency_cm-1": 42, "speed_km_per_s": 4.9, "lifetime_ps": 9.1, "percent_of_heat": 1.9}, {"branch": 2, "at": "q = (1/15, 0, 0)", "equivalent_wavevectors": 2, "frequency_cm-1": 18, "speed_km_per_s": 3.2, "lifetime_ps": 35, "percent_of_heat": 1.7}, {"branch": 1, "at": "q = (0, 1/7, 1/7)", "equivalent_wavevectors": 4, "frequency_cm-1": 20, "speed_km_per_s": 2.2, "lifetime_ps": 35, "percent_of_heat": 1.6}, {"branch": 3, "at": "q = (1/15, 1/7, 1/7)", "equivalent_wavevectors": 8, "frequency_cm-1": 48, "speed_km_per_s": 4.3, "lifetime_ps": 5.0, "percent_of_heat": 1.5}, {"branch": 2, "at": "q = (1/15, 0, 1/7)", "equivalent_wavevectors": 4, "frequency_cm-1": 24, "speed_km_per_s": 2.9, "lifetime_ps": 19, "percent_of_heat": 1.5}], "heat_capacity_weighted_anharmonic_linewidth_percent_of_frequency": 3.9, "cubic_forces_at_classical_thermal_displacements_percent_of_harmonic": 15, "four_phonon_percent_of_heat_carrying_phonons_scattering": 11, "tunnelling_percent_of_conductivity": 14}, "structure": {"cell": {"a": 4.031, "b": 8.031, "c": 7.186}, "sites": [["La", "1a", 0, 0, 0], ["La", "2h", 0.5, 0.2495, 0.367], ["Sb", "1b", 0, 0.5, 0.0484], ["O", "1c", 0.5, 0, 0.1859], ["O", "1d", 0.5, 0.5, 0.1774], ["O", "2g", 0, 0.2693, 0.1845], ["Cl", "1a", 0, 0, 0.5315], ["Cl", "1b", 0, 0.5, 0.5397], ["Cl", "2h", 0.5, 0.2281, 0.8099]], "relaxed_in": "r²SCAN", "starting_structure": "a calculated one, made by putting other elements into a structure from the Materials Project or the Crystallography Open Database and relaxing it with the learned potential PET-OMat"}, "ground_state": {"method": "r²SCAN", "program": "dft", "energy_above_hull_meV_per_atom": 0, "magnetic_order": "none"}, "notes_on_the_results": {"notes": ["The conductivity would be 16% higher without four-phonon scattering, and 5% lower in the relaxation-time approximation.", "Our own correction for the longest sound waves, which phono3py's mesh samples poorly, gives 10% of the conductivity.", "The grains' walls are taken to scatter every phonon. The conductivity in grains includes 0.28 W/(m K) of tunnelling, which was calculated again with the walls' scattering added to the modes' widths. The values by axis within one grain include tunnelling.", "Tunnelling isn't calculated again for the mean values without four-phonon scattering and with one isotope of each element, but is held at 0.28 W/(m K).", "By the fitted force constants, the lowest optical mode at Γ is 44 cm⁻¹, moving the atoms mostly along a, with 82% of its kinetic energy on Sb; and the lowest mode of the waves that double the cell, at q = (0, 0, 1/2), is 34 cm⁻¹, moving the atoms mostly along a, with 70% of its kinetic energy on Sb and 25% on La (20% on La2). Under 40 cm⁻¹ the fit can be off by tens of cm⁻¹, and can hide a weak instability. A mode can be low because its atoms are heavy, so these shares needn't show which atom is held most loosely.", "A separate calculation of its harmonic spectrum, by frozen waves, found no imaginary mode at its own wavevectors.", "The remaining notes are on the crystal's structure and ground state.", "An estimate puts this formula's other structure higher. It rests on a stored DFT result in the DFT code's r²SCAN+D3, shifted by a fit to the scale of the DFT code's r²SCAN. Only the shift depends on a structure that a learned potential relaxed."]}, "run_times": {"this_property": ["Drawing of randomly displaced supercells: 2 s on 4 vCPUs (AMD EPYC).", "r²SCAN single point, 44 runs: from 17 s (36 atoms, 4 k-points) to 56 s (60 atoms, 3 k-points) on 4 vCPUs (Intel Xeon), summing to 24 min.", "r²SCAN single point, 78 runs: from 5 s (36 atoms, 12 k-points) to 43 s (60 atoms, 2×2×2 k-mesh) on 16 vCPUs, summing to 18 min.", "r²SCAN DFPT permittivity and Born charges with their ground state (12 atoms, 54 k-points, further k-points of its own for the field's response): 15 s on 16 vCPUs (Intel Xeon).", "phono3py and FourPhonon, phonon Boltzmann transport with three-phonon scattering and randomly sampled four-phonon processes, after a fit of force constants to given forces (12 atoms, 735 three-phonon q-points): 4.6 min on 16 vCPUs (AMD EPYC).", "Together these used 7.8 vCPU-hours."]}}